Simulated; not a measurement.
{"conductor": "Ru (hcp)", "boundary": "(11-24)[1-100] symmetric tilt boundary", "disorientation_deg": 76, "guest": "Al", "series": ["The resistance that guests add to the (11-24)[1-100] symmetric tilt boundary of Ru (hcp)", "The resistance that Al adds to conductors' grain boundaries"], "method": "Landauer transmission at zero bias between two semi-infinite perfect crystals, from plane-wave PAW DFT in our DFT code, in r²SCAN, PBEsol and LAK (the meta-GGA of Lebeda, Aschebrock and Kümmel), all on one structure. The junction's potential comes from a slab of 118 atoms, with about 15 Å or more of each crystal, k-points that span 38 Å or more, a Gaussian smearing of 0.1 eV and no search for lower electronic states. Each crystal's potential comes from a bulk run of its own. The plane waves fade out smoothly around 450 eV in r²SCAN, 360 eV in PBEsol and 570 eV in LAK. The conductance per area, G, is averaged over the electrons' energies at 300 K, with the atoms at rest, and is summed over 640 inequivalent k-points in r²SCAN, which the program refined. With G₁ and G₂ the perfect crystals' ballistic conductances, the specific resistance is 1/G − (1/G₁ + 1/G₂)/2, a formula that takes the arriving electrons' directions to be randomised. 1 fΩ m² is 10⁻¹⁵ Ω m². Those sizes and methods are of the cell with 3.1 guests per nm². The clean boundary has the same cutoffs, in its own repeat.", "structure_found_by": "The clean boundary is flat, ordered and at 0 K. 1,062 trials on interatomic potentials, ranked by the learned potential PET-MAD, proposed its forms. r²SCAN relaxed the best in a periodic bicrystal, whose boundaries are about 13 Å apart, and this is the lowest that ended soundly, or the simplest that ties with it. It was then set between two perfect crystals at r²SCAN's lattice, which were held at the offset of that bicrystal's grains, and r²SCAN relaxed the 20 Å between them again, in a slab with about 7 Å or more of each. At 1.55 guests per nm², a learned potential proposed the guest's sites, r²SCAN relaxed 6 of them, and the lowest sound one was taken. Each denser cell starts from that site in a smaller repeat, with no new search, so it needn't be the lowest form at its coverage, and whether it would form wasn't calculated. Every cell was relaxed as a bicrystal with guests at one of its two boundaries, whose grains could part and slide, and then between perfect crystals as the clean one was. The guests are an ordered array, and not a random one. The dilute guest had no moment over 0.1 μB, so no cell has spin.", "tests": "On 15 ordered grain boundaries in 11 conductors, 25 Å of each crystal in the slab changed the resistance by at most 0.5%. Relaxing a region about 10 Å thicker around each of those boundaries changed its resistance by at most 2%. As a second code, SIESTA with TBtrans repeated 200 of our smaller ordered boundaries in PBEsol, on the same structures and by the same formula. Of those, 95 had a guest, and 183 were drawn at random. It gave no result on 2 more. Our DFT code's whole resistance differed from SIESTA's by a median 1.3%, and by at most 20%. In seven null tests, in which the guest was the host's own atom in a shaken supercell, the resistance came within 1.5% of the clean boundary's, and our margin for a real change is twice that. Without the refined run, what the guests add in the main method moved by a median 0.2% of the clean boundary's resistance, and by at most 3%, in 51 cells of 19 cases. A null test at copper's coherent twin was then 3.6% off, so without that run the margin is 7% at a boundary that reflects under a tenth.", "lab_check": "We found no usable measurement of what a known amount of an impurity adds to a boundary's resistance. On elemental metals' clean boundaries this method missed its lab check, as in earlier studies, since real polycrystals resisted up to several times as much.", "the_dilute_site": {"about": "In r²SCAN, PBEsol and RPBE, on r²SCAN's structures, scaled to each method's lattice, at a fixed length and at 0 K. A negative energy favours the boundary over the guest's lowest site in the bulk. In 20 tests, twice the area moved such an energy by about 0.04 eV on average (3 to 6% of the mean size), and by 0.2 eV at most. The lab check above isn't of these energies.", "sort": "in place of Ru", "distance_from_the_boundary's_plane_A": 1.2}, "by_coverage": [{"guests_per_nm2": 1.55, "guests'_spacing_along_their_rows_and_between_those_A": [8.3, 7.7], "doubts": ["Some of these results are doubtful; see the notes after them."], "results": {"r²SCAN": {"specific_resistance_fOhm_m2": 0.805, "conductance_per_fOhm_m2": 0.7282, "perfect_crystal's_ballistic_conductance_per_fOhm_m2": 1.76, "percent_of_channels_reflected": 58.7, "program's_estimate_of_the_k_sum's_error_in_the_conductance_percent": 0.9}, "PBEsol": {"specific_resistance_fOhm_m2": 0.804, "conductance_per_fOhm_m2": 0.7278, "perfect_crystal's_ballistic_conductance_per_fOhm_m2": 1.76, "percent_of_channels_reflected": 58.5, "program's_estimate_of_the_k_sum's_error_in_the_conductance_percent": 1.0}, "LAK": {"specific_resistance_fOhm_m2": 0.813, "conductance_per_fOhm_m2": 0.7254, "perfect_crystal's_ballistic_conductance_per_fOhm_m2": 1.77, "percent_of_channels_reflected": 59.0, "program's_estimate_of_the_k_sum's_error_in_the_conductance_percent": 0.9}}, "clean_boundary's_specific_resistance_fOhm_m2": {"r²SCAN": 0.743, "PBEsol": 0.741, "LAK": 0.749}, "added_resistance_fOhm_m2": {"r²SCAN": 0.063, "PBEsol": 0.063, "LAK": 0.064}, "added_as_percent_of_the_clean": {"r²SCAN": 8, "PBEsol": 9, "LAK": 9}, "agreement": "All 3 methods with a value have it raise the resistance, by 8% to 9%.", "in_r²SCAN": {"guest's_neighbours_within_1.25_times_its_shortest_bonds_A": {"Ru": [2.37, 2.5, 2.56, 2.58, 2.66, 2.66, 2.68, 2.74, 2.8, 2.83]}, "widening_over_the_clean_boundary_A": 0.0, "grains'_slide_from_the_start_A": 0.03, "largest_change_in_a_distance_under_3.5_A_from_the_start_A": 0.01, "guest's_Bader_charge_e": 2.01}, "notes_on_the_results": {"doubts": ["In r²SCAN and PBEsol and LAK this cell or the clean one lacks the second, refined self-consistent run, so their difference is less sure.", "In the transmission's longer slab r²SCAN leaves a force of 0.18 eV/Å on a relaxed atom."]}}, {"guests_per_nm2": 3.1, "guests'_spacing_along_their_rows_and_between_those_A": [4.7, 6.9], "doubts": ["Some of these results are doubtful; see the notes after them."], "results": {"r²SCAN": {"specific_resistance_fOhm_m2": 0.935, "conductance_per_fOhm_m2": 0.6654, "perfect_crystal's_ballistic_conductance_per_fOhm_m2": 1.76, "percent_of_channels_reflected": 62.2, "program's_estimate_of_the_k_sum's_error_in_the_conductance_percent": 0.9}, "PBEsol": {"specific_resistance_fOhm_m2": 0.934, "conductance_per_fOhm_m2": 0.6647, "perfect_crystal's_ballistic_conductance_per_fOhm_m2": 1.75, "percent_of_channels_reflected": 62.1, "program's_estimate_of_the_k_sum's_error_in_the_conductance_percent": 0.9}, "LAK": {"specific_resistance_fOhm_m2": 0.944, "conductance_per_fOhm_m2": 0.6621, "perfect_crystal's_ballistic_conductance_per_fOhm_m2": 1.77, "percent_of_channels_reflected": 62.5, "program's_estimate_of_the_k_sum's_error_in_the_conductance_percent": 0.9}}, "clean_boundary's_specific_resistance_fOhm_m2": {"r²SCAN": 0.743, "PBEsol": 0.741, "LAK": 0.749}, "added_resistance_fOhm_m2": {"r²SCAN": 0.192, "PBEsol": 0.192, "LAK": 0.196}, "added_as_percent_of_the_clean": {"r²SCAN": 26, "PBEsol": 26, "LAK": 26}, "agreement": "All 3 methods with a value have it raise the resistance, by 26%.", "in_r²SCAN": {"guest's_neighbours_within_1.25_times_its_shortest_bonds_A": {"Ru": [2.36, 2.5, 2.55, 2.59, 2.62, 2.64, 2.65, 2.73, 2.87, 2.87]}, "widening_over_the_clean_boundary_A": -0.01, "grains'_slide_from_the_start_A": 0.07, "largest_change_in_a_distance_under_3.5_A_from_the_start_A": 0.05, "guest's_Bader_charge_e": 2.0}, "notes_on_the_results": {"doubts": ["In r²SCAN and PBEsol and LAK this cell or the clean one lacks the second, refined self-consistent run, so their difference is less sure.", "In the transmission's longer slab r²SCAN leaves a force of 0.17 eV/Å on a relaxed atom."]}}], "the_boundary": {"about": "In r²SCAN, for the clean boundary in the periodic bicrystal. A bond joins atoms within 3.24 Å. An atom is disturbed if its neighbours lie, as a root mean square, over a tenth of the shortest bond from their places in either grain.", "lattice_constants_A": [2.704, 2.704, 4.262], "energy_J_m2": 1.985, "excess_volume_A3_per_A2": 0.33, "repeat's_area_A2": 32.3, "the_boundary's_plane_is": "a mirror", "disturbed_atoms_per_nm2": 31.0, "net_bonds_missing_per_nm2": 18.6, "shortest_distances_A": {"bicrystal": {"Ru–Ru": 2.32}, "bulk": {"Ru–Ru": 2.64}}}, "structure_at_3.1_guests_per_nm2": {"guest's_place_among_the_atoms_between_counted_from_0": 20, "repeat_in_the_plane_A": [[4.6836, 0.0, 0.0], [0.0, 6.8859, 0.0]], "lower_crystal": {"fills_the_heights_below_A": 3.091, "vectors_A": [[4.6836, 0.0, 0.0], [0.0, 6.8859, 0.0], [-2.3418, 1.0619, 0.8369]], "atoms_A": [["Ru", 2.733, 2.254, 6.857], ["Ru", 4.294, 0.935, 8.531]]}, "atoms_between_A": [["Ru", 4.292, 1.434, 3.518], ["Ru", 2.737, 4.877, 3.52], ["Ru", 1.955, 2.506, 4.341], ["Ru", 0.39, 5.95, 4.343], ["Ru", 4.291, 3.564, 5.189], ["Ru", 2.736, 0.119, 5.19], ["Ru", 1.956, 4.628, 6.011], ["Ru", 0.389, 1.193, 6.014], ["Ru", 2.741, 2.242, 6.851], ["Ru", 4.292, 5.685, 6.871], ["Ru", 0.38, 3.312, 7.666], ["Ru", 1.963, 6.759, 7.692], ["Ru", 2.737, 4.349, 8.564], ["Ru", 4.294, 0.903, 8.577], ["Ru", 1.913, 1.998, 9.321], ["Ru", 0.421, 5.432, 9.323], ["Ru", 4.331, 3.063, 10.224], ["Ru", 2.717, 6.494, 10.237], ["Ru", 1.919, 4.18, 11.062], ["Ru", 0.36, 0.656, 11.121], ["Al", 2.693, 1.756, 11.682], ["Ru", 4.277, 5.13, 11.706], ["Ru", 1.986, 6.143, 12.905], ["Ru", 0.432, 2.671, 12.909], ["Ru", 4.334, 5.104, 14.032], ["Ru", 2.776, 1.653, 14.037], ["Ru", 0.456, 0.646, 14.628], ["Ru", 1.98, 4.09, 14.64], ["Ru", 2.736, 6.422, 15.497], ["Ru", 4.372, 2.979, 15.502], ["Ru", 1.964, 1.916, 16.414], ["Ru", 0.467, 5.357, 16.423], ["Ru", 4.343, 0.851, 17.204], ["Ru", 2.775, 4.294, 17.204], ["Ru", 0.432, 3.238, 18.046], ["Ru", 2.0, 6.685, 18.057], ["Ru", 2.78, 2.167, 18.877], ["Ru", 4.333, 5.615, 18.881], ["Ru", 0.436, 1.124, 19.738], ["Ru", 1.997, 4.565, 19.736], ["Ru", 2.776, 0.061, 20.565], ["Ru", 4.34, 3.504, 20.562], ["Ru", 0.436, 5.878, 21.401], ["Ru", 1.997, 2.436, 21.4], ["Ru", 2.779, 4.807, 22.224], ["Ru", 4.336, 1.364, 22.225]], "upper_crystal": {"fills_the_heights_above_A": 22.656, "vectors_A": [[-4.6836, 0.0, 0.0], [0.0, -6.8859, 0.0], [2.3418, -1.0619, 0.8369]], "atoms_A": [["Ru", 4.338, 5.631, 18.89], ["Ru", 2.777, 6.95, 20.564]]}}, "run_times": ["r²SCAN relaxation between two leads, in our DFT code (78 atoms): 11 s on one H200.", "r²SCAN relaxation of a bicrystal and its third vector, in our DFT code (120 atoms): 14 s on one H100.", "r²SCAN relaxation of a bicrystal and its third vector, in our DFT code (120 atoms): 37 s on 32 vCPUs (AMD EPYC).", "r²SCAN relaxation between two leads, in our DFT code, 2 runs (78 to 156 atoms): 140 to 292 s each on 32 vCPUs (AMD EPYC, Intel Xeon).", "r²SCAN transmission in our DFT code, 2 runs (118 to 236 atoms): 113 to 331 s each on one H100.", "PBEsol transmission in our DFT code, 2 runs (118 to 236 atoms): 113 to 248 s each on one H100.", "LAK transmission in our DFT code, 2 runs (118 to 236 atoms): 139 to 384 s each on one H100.", "r²SCAN transmission in our DFT code (118 atoms): 574 s on 32 vCPUs (AMD EPYC).", "PBEsol transmission in our DFT code (118 atoms): 804 s on 32 vCPUs (AMD EPYC 9755).", "LAK transmission in our DFT code (118 atoms): 1,221 s on 32 vCPUs (Intel Xeon).", "r²SCAN relaxation of a bicrystal and its third vector, in our DFT code, 2 runs (60 atoms): 25 to 126 s each on 16 vCPUs (AMD EPYC, Intel Xeon 6975P-C)."]}